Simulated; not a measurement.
{"series": "On GaF₃(01-12) at its fivefold site, a reagent hands one Cl to one Ga atom, and leaves with one of the surface's halogen atoms", "what_changes": "the reagent", "about": "These values are gathered from the members' own records, and the series may have further members that aren't given here. A pair of members is compared in the methods that have both. The methods disagree on it if two put it in opposite orders, each by more than any stated margin, and it's otherwise too close to tell if one is within that margin. Signs are counted likewise. A percentage is null where the mean size is within the margin. Agreement between methods doesn't show that they're right.", "quantities": [{"quantity": "the barrier from the lowest earlier minimum on the surface to the saddle, in eV", "methods_and_checks": ["A model of a step in thermal atomic layer etching. Materials and reagents are varied systematically, so this pair needn't be a known or workable etch. A star marks what is bound to the surface. Each gas is the one written molecule, though some would condense or form dimers, as those of Al and Ga do strongly. Plane-wave PAW DFT on slabs in the DFT code, with no zero-point terms. A learned potential proposed the structures, r²SCAN+rVV10 converged them, and any other method is a single point on those. This sort missed our check against the temperatures at which chlorosilanes begin to exchange Cl for F on fluoride powders, which tests only an order. Over 14 cases, the path's highest point over the free reagent in r²SCAN+rVV10 put 16 of 22 like pairs (73%) in the measured order, where the mark was 75% and chance gives 50%. No other reagent or sort of surface was tested. Si(CH₃)₄, which doesn't react, lay above SiCl₄ on 5 of the 5 fluorides that have both values, where the mark was 5 of 6. No single step's measured barrier was found. RPBE has no dispersion term, so can put a state that dispersion binds, as it does a large adsorbed molecule, far too high. The methods' agreement is therefore also counted without it. A search with twice the effort and another seed led DFT to a highest saddle or a product over 0.1 eV lower in 8 of 28 repeated cases (by up to 1.19 eV), and to another sort of outcome in 3. On bare oxides alone, it found a lower one in 4 of 7. "], "members": [{"member": "AlCl(CH₃)₂", "note": "F* + AlCl(CH₃)₂ → Cl* + AlF(CH₃)₂. Al goes to a terminal F that isn't bonded to that Ga atom. Once the gas had left, the ligand moved to another atom. The path rises with no saddle."}, {"member": "AlCl₂(CH₃)", "note": "F* + AlCl₂(CH₃) → Cl* + AlFCl(CH₃). Al goes to a terminal F that isn't bonded to that Ga atom. The Al–F bond is already made at the path's start, and its forming may have a barrier. In r²SCAN+rVV10 this path's own products lie 0.9 eV above the saddle. In r²SCAN+rVV10 another proposed path, which the kept run didn't follow, has a saddle 0.2 eV lower. Once the gas had left, the ligand moved to another atom. Its own record lists a doubt. Its saddle is very loose, or another motion's. ", "r²SCAN+rVV10": 1.14, "HSE06-D3(BJ)": 1.05, "rev-vdW-DF2": 0.93, "RPBE": 0.67, "ωB97M-V": 1.02}, {"member": "AlCl₃", "note": "F* + AlCl₃ → Cl* + AlFCl₂. Al goes to a terminal F that isn't bonded to that Ga atom. Once the gas had left, the ligand moved to another atom. The path rises with no saddle."}, {"member": "BCl₃", "note": "F* + BCl₃ → Cl* + BFCl₂. B goes to a terminal F that isn't bonded to that Ga atom. The B–F bond forms before the path's start. Any barrier on the way into that adduct is unknown. In r²SCAN+rVV10 this path's own products lie 0.2 eV above the saddle. Once the gas had left, the ligand moved to another atom. Its own record lists a doubt. Its saddle is very loose, or another motion's.", "r²SCAN+rVV10": 0.17, "HSE06-D3(BJ)": 0.19, "rev-vdW-DF2": 0.13, "RPBE": 0.05, "ωB97M-V": 0.13}, {"member": "CCl₄", "note": "F* + CCl₄ → Cl* + CFCl₃. C goes to a terminal F that isn't bonded to that Ga atom. On its way CCl₃ is held as a cation, with a Bader charge of +0.9. Once the gas had left, the ligand moved to another atom. Its path's highest saddle is another motion's."}, {"member": "GeCl₄", "note": "F* + GeCl₄ → Cl* + GeFCl₃. Ge goes to a terminal F that isn't bonded to that Ga atom. In r²SCAN+rVV10 this path's own products lie 0.5 eV above the saddle. Once the gas had left, the ligand moved to another atom.", "r²SCAN+rVV10": 0.17, "HSE06-D3(BJ)": 0.3, "rev-vdW-DF2": 0.28, "RPBE": 0.69, "ωB97M-V": 0.21}, {"member": "HCl", "note": "F* + HCl → Cl* + HF. H goes to a terminal F that isn't bonded to that Ga atom. Once the gas had left, the ligand moved to another atom. The path rises with no saddle."}, {"member": "NbCl₅", "note": "F* + NbCl₅ → Cl* + NbFCl₄. Nb goes to a terminal F that isn't bonded to that Ga atom. DFT also followed a path whose top lies 1.05 eV lower. Once the gas had left, the ligand moved to another atom. The path rises with no saddle."}, {"member": "SOCl₂", "note": "F* + SOCl₂ → Cl* + SOFCl. S goes to a terminal F that isn't bonded to that Ga atom. In r²SCAN+rVV10 this path's own products lie 0.3 eV above the saddle. Once the gas had left, the ligand moved to another atom. Its own record lists a doubt. It counts from the gas bound at another site.", "r²SCAN+rVV10": 0.9, "HSE06-D3(BJ)": 1.08, "rev-vdW-DF2": 0.79, "RPBE": 0.89, "ωB97M-V": 1.0}, {"member": "SiCl(CH₃)₃", "note": "F* + SiCl(CH₃)₃ → Cl* + SiF(CH₃)₃. Si goes to a terminal F that isn't bonded to that Ga atom. Once the gas had left, the ligand moved to another atom. Its own record lists a doubt.", "r²SCAN+rVV10": 0.6, "HSE06-D3(BJ)": 0.62, "rev-vdW-DF2": 0.58, "RPBE": 0.66, "ωB97M-V": 0.56}, {"member": "SiCl₂(CH₃)₂", "note": "F* + SiCl₂(CH₃)₂ → Cl* + SiFCl(CH₃)₂. Si goes to a terminal F that isn't bonded to that Ga atom. Once the gas had left, the ligand moved to another atom.", "r²SCAN+rVV10": 0.45, "HSE06-D3(BJ)": 0.5, "rev-vdW-DF2": 0.48, "RPBE": 0.64, "ωB97M-V": 0.45}, {"member": "SiCl₃(CH₃)", "note": "F* + SiCl₃(CH₃) → Cl* + SiFCl₂(CH₃). Si goes to a terminal F that isn't bonded to that Ga atom. Once the gas had left, the ligand moved to another atom.", "r²SCAN+rVV10": 0.41, "HSE06-D3(BJ)": 0.46, "rev-vdW-DF2": 0.44, "RPBE": 0.59, "ωB97M-V": 0.4}, {"member": "SiCl₄", "note": "F* + SiCl₄ → Cl* + SiFCl₃. Si goes to a terminal F that isn't bonded to that Ga atom.", "r²SCAN+rVV10": 0.35, "HSE06-D3(BJ)": 0.36, "rev-vdW-DF2": 0.38, "RPBE": 0.7, "ωB97M-V": 0.34}, {"member": "SiHCl(CH₃)₂", "note": "F* + SiHCl(CH₃)₂ → Cl* + SiHF(CH₃)₂. Si goes to a terminal F that isn't bonded to that Ga atom. Once the gas had left, the ligand moved to another atom.", "r²SCAN+rVV10": 0.49, "HSE06-D3(BJ)": 0.5, "rev-vdW-DF2": 0.47, "RPBE": 0.53, "ωB97M-V": 0.48}, {"member": "TiCl₄", "note": "F* + TiCl₄ → Cl* + TiFCl₃. Ti goes to a terminal F that isn't bonded to that Ga atom. Once the gas had left, the ligand moved to another atom. The path rises with no saddle."}], "agreement": {"margin": 0.03, "all methods but RPBE": {"on_each_member's_sign": {"agree": 9, "disagree": 0}, "on_each_pair's_order": {"agree": 32, "disagree": 0, "too_close_to_tell": 4}}, "all methods": {"on_each_member's_sign": {"agree": 9, "disagree": 0}, "on_each_pair's_order": {"agree": 18, "disagree": 10, "too_close_to_tell": 8}}, "HSE06-D3(BJ) against r²SCAN+rVV10": {"on_each_member's_sign": {"agree": 9, "disagree": 0}, "on_each_pair's_order": {"agree": 33, "disagree": 0, "too_close_to_tell": 3}, "mean_difference": 0.0422, "mean_absolute_difference_as_percent_of_the_mean_size": 12.0, "mean_absolute_difference_in_changes_between_members_as_percent_of_their_mean_size": 23.3}, "rev-vdW-DF2 against r²SCAN+rVV10": {"on_each_member's_sign": {"agree": 9, "disagree": 0}, "on_each_pair's_order": {"agree": 33, "disagree": 0, "too_close_to_tell": 3}, "mean_difference": -0.0222, "mean_absolute_difference_as_percent_of_the_mean_size": 12.8, "mean_absolute_difference_in_changes_between_members_as_percent_of_their_mean_size": 28.4}, "ωB97M-V against r²SCAN+rVV10": {"on_each_member's_sign": {"agree": 9, "disagree": 0}, "on_each_pair's_order": {"agree": 33, "disagree": 0, "too_close_to_tell": 3}, "mean_difference": -0.01, "mean_absolute_difference_as_percent_of_the_mean_size": 7.9, "mean_absolute_difference_in_changes_between_members_as_percent_of_their_mean_size": 18.0}, "RPBE against r²SCAN+rVV10": {"on_each_member's_sign": {"agree": 9, "disagree": 0}, "on_each_pair's_order": {"agree": 18, "disagree": 10, "too_close_to_tell": 8}, "mean_difference": 0.0822, "mean_absolute_difference_as_percent_of_the_mean_size": 41.5, "mean_absolute_difference_in_changes_between_members_as_percent_of_their_mean_size": 88.9}}}, {"quantity": "the largest rise on the whole way from the reactants to the products, any desorption included, in eV", "methods_and_checks": ["A model of a step in thermal atomic layer etching. Materials and reagents are varied systematically, so this pair needn't be a known or workable etch. A star marks what is bound to the surface. Each gas is the one written molecule, though some would condense or form dimers, as those of Al and Ga do strongly. Plane-wave PAW DFT on slabs in the DFT code, with no zero-point terms. A learned potential proposed the structures, r²SCAN+rVV10 converged them, and any other method is a single point on those. This sort missed our check against the temperatures at which chlorosilanes begin to exchange Cl for F on fluoride powders, which tests only an order. Over 14 cases, the path's highest point over the free reagent in r²SCAN+rVV10 put 16 of 22 like pairs (73%) in the measured order, where the mark was 75% and chance gives 50%. No other reagent or sort of surface was tested. Si(CH₃)₄, which doesn't react, lay above SiCl₄ on 5 of the 5 fluorides that have both values, where the mark was 5 of 6. No single step's measured barrier was found. RPBE has no dispersion term, so can put a state that dispersion binds, as it does a large adsorbed molecule, far too high. The methods' agreement is therefore also counted without it. A search with twice the effort and another seed led DFT to a highest saddle or a product over 0.1 eV lower in 8 of 28 repeated cases (by up to 1.19 eV), and to another sort of outcome in 3. On bare oxides alone, it found a lower one in 4 of 7. "], "members": [{"member": "AlCl(CH₃)₂", "note": "F* + AlCl(CH₃)₂ → Cl* + AlF(CH₃)₂. Al goes to a terminal F that isn't bonded to that Ga atom. Once the gas had left, the ligand moved to another atom. In r²SCAN+rVV10 it is the leaving molecule's desorption (with any later settling of the surface), after the exchange, from the most strongly bound state that a separate search found, into which no path was calculated. Along the path alone it's 1.90 eV. No saddle was found on its path.", "r²SCAN+rVV10": 2.67, "HSE06-D3(BJ)": 2.48, "rev-vdW-DF2": 2.23, "RPBE": 1.36, "ωB97M-V": 2.57}, {"member": "AlCl₂(CH₃)", "note": "F* + AlCl₂(CH₃) → Cl* + AlFCl(CH₃). Al goes to a terminal F that isn't bonded to that Ga atom. The Al–F bond is already made at the path's start, and its forming may have a barrier. In r²SCAN+rVV10 this path's own products lie 0.9 eV above the saddle. In r²SCAN+rVV10 another proposed path, which the kept run didn't follow, has a saddle 0.2 eV lower. Once the gas had left, the ligand moved to another atom. In r²SCAN+rVV10 it is the leaving molecule's desorption (with any later settling of the surface), after the exchange, from the most strongly bound state that a separate search found, into which no path was calculated. Along the path alone it's 2.05 eV. Its own record lists a doubt. ", "r²SCAN+rVV10": 2.65, "HSE06-D3(BJ)": 2.45, "rev-vdW-DF2": 2.18, "RPBE": 1.33, "ωB97M-V": 2.54}, {"member": "AlCl₃", "note": "F* + AlCl₃ → Cl* + AlFCl₂. Al goes to a terminal F that isn't bonded to that Ga atom. Once the gas had left, the ligand moved to another atom. In r²SCAN+rVV10 it is the leaving molecule's desorption (with any later settling of the surface), after the exchange, from the most strongly bound state that a separate search found, into which no path was calculated. Along the path alone it's 2.13 eV. No saddle was found on its path.", "r²SCAN+rVV10": 2.69, "HSE06-D3(BJ)": 2.51, "rev-vdW-DF2": 2.22, "RPBE": 1.36, "ωB97M-V": 2.59}, {"member": "BCl₃", "note": "F* + BCl₃ → Cl* + BFCl₂. B goes to a terminal F that isn't bonded to that Ga atom. The B–F bond forms before the path's start. Any barrier on the way into that adduct is unknown. In r²SCAN+rVV10 this path's own products lie 0.2 eV above the saddle. Once the gas had left, the ligand moved to another atom. In r²SCAN+rVV10 it is the leaving molecule's desorption (with any later settling of the surface), after the exchange, from the most strongly bound state that a separate search found, into which no path was calculated. Along the path alone it's 0.34 eV. Its own record lists a doubt.", "r²SCAN+rVV10": 1.26, "HSE06-D3(BJ)": 1.09, "rev-vdW-DF2": 0.93, "RPBE": 0.25, "ωB97M-V": 1.19}, {"member": "CCl₄", "note": "F* + CCl₄ → Cl* + CFCl₃. C goes to a terminal F that isn't bonded to that Ga atom. On its way CCl₃ is held as a cation, with a Bader charge of +0.9. Once the gas had left, the ligand moved to another atom. Its path's highest saddle is another motion's. In r²SCAN+rVV10 it is the leaving molecule's desorption (with any later settling of the surface), after the exchange, from the most strongly bound state that a separate search found, into which no path was calculated. Along the path alone it's 0.31 eV. Its own record lists a doubt. ", "HSE06-D3(BJ)": 0.43, "rev-vdW-DF2": 0.42, "RPBE": 0.86}, {"member": "GeCl₄", "note": "F* + GeCl₄ → Cl* + GeFCl₃. Ge goes to a terminal F that isn't bonded to that Ga atom. In r²SCAN+rVV10 this path's own products lie 0.5 eV above the saddle. Once the gas had left, the ligand moved to another atom. In r²SCAN+rVV10 it is the leaving molecule's desorption (with any later settling of the surface), after the exchange, from the most strongly bound state that a separate search found, into which no path was calculated. Along the path alone it's 0.69 eV.", "r²SCAN+rVV10": 1.27, "HSE06-D3(BJ)": 1.13, "rev-vdW-DF2": 0.98, "RPBE": 1.11, "ωB97M-V": 1.24}, {"member": "HCl", "note": "F* + HCl → Cl* + HF. H goes to a terminal F that isn't bonded to that Ga atom. Once the gas had left, the ligand moved to another atom. The path was followed only to where the leaving halogen is still bonded to the surface, so a saddle may follow, and the rise may be larger. In r²SCAN+rVV10 it is the leaving molecule's desorption (with any later settling of the surface), after the exchange, from the most strongly bound state that a separate search found, into which no path was calculated. Along the path alone it's 1.00 eV. No saddle was found on its path. Its own record lists a doubt. Its path starts with one bond already parted, for which no saddle was located.", "r²SCAN+rVV10": 1.47, "HSE06-D3(BJ)": 1.23, "rev-vdW-DF2": 1.2, "RPBE": 0.69, "ωB97M-V": 1.31}, {"member": "NbCl₅", "note": "F* + NbCl₅ → Cl* + NbFCl₄. Nb goes to a terminal F that isn't bonded to that Ga atom. DFT also followed a path whose top lies 1.05 eV lower. Once the gas had left, the ligand moved to another atom. In r²SCAN+rVV10 it is the leaving molecule's desorption (with any later settling of the surface), after the exchange, from the most strongly bound state that a separate search found, into which no path was calculated. Along the path alone it's 1.35 eV. No saddle was found on its path. Its own record lists a doubt.", "r²SCAN+rVV10": 1.95, "HSE06-D3(BJ)": 1.76, "rev-vdW-DF2": 1.49, "RPBE": 0.24, "ωB97M-V": 1.89}, {"member": "SOCl₂", "note": "F* + SOCl₂ → Cl* + SOFCl. S goes to a terminal F that isn't bonded to that Ga atom. In r²SCAN+rVV10 this path's own products lie 0.3 eV above the saddle. Once the gas had left, the ligand moved to another atom. In r²SCAN+rVV10 it is the leaving molecule's desorption (with any later settling of the surface), after the exchange, from the most strongly bound state that a separate search found, into which no path was calculated. Along the path alone it's 1.16 eV. Its own record lists a doubt.", "r²SCAN+rVV10": 1.34, "HSE06-D3(BJ)": 1.19, "rev-vdW-DF2": 1.01, "RPBE": 0.89, "ωB97M-V": 1.36}, {"member": "SiCl(CH₃)₃", "note": "F* + SiCl(CH₃)₃ → Cl* + SiF(CH₃)₃. Si goes to a terminal F that isn't bonded to that Ga atom. Once the gas had left, the ligand moved to another atom. In r²SCAN+rVV10 it is the leaving molecule's desorption (with any later settling of the surface), after the exchange, from the most strongly bound state that a separate search found, into which no path was calculated. Along the path alone it's 0.95 eV. Its own record lists a doubt.", "r²SCAN+rVV10": 1.59, "HSE06-D3(BJ)": 1.45, "rev-vdW-DF2": 1.31, "RPBE": 0.66, "ωB97M-V": 1.56}, {"member": "SiCl₂(CH₃)₂", "note": "F* + SiCl₂(CH₃)₂ → Cl* + SiFCl(CH₃)₂. Si goes to a terminal F that isn't bonded to that Ga atom. Once the gas had left, the ligand moved to another atom. In r²SCAN+rVV10 it is the leaving molecule's desorption (with any later settling of the surface), after the exchange, from the most strongly bound state that a separate search found, into which no path was calculated. Along the path alone it's 0.98 eV.", "r²SCAN+rVV10": 1.38, "HSE06-D3(BJ)": 1.25, "rev-vdW-DF2": 1.11, "RPBE": 0.77, "ωB97M-V": 1.35}, {"member": "SiCl₃(CH₃)", "note": "F* + SiCl₃(CH₃) → Cl* + SiFCl₂(CH₃). Si goes to a terminal F that isn't bonded to that Ga atom. Once the gas had left, the ligand moved to another atom. In r²SCAN+rVV10 it is the leaving molecule's desorption (with any later settling of the surface), after the exchange, from the most strongly bound state that a separate search found, into which no path was calculated. Along the path alone it's 0.74 eV.", "r²SCAN+rVV10": 0.89, "HSE06-D3(BJ)": 0.74, "rev-vdW-DF2": 0.66, "RPBE": 0.89, "ωB97M-V": 0.83}, {"member": "SiCl₄", "note": "F* + SiCl₄ → Cl* + SiFCl₃. Si goes to a terminal F that isn't bonded to that Ga atom. In r²SCAN+rVV10 it is the leaving molecule's desorption (with any later settling of the surface), after the exchange, from the most strongly bound state that a separate search found, into which no path was calculated. Along the path alone it's 0.54 eV.", "r²SCAN+rVV10": 1.01, "HSE06-D3(BJ)": 0.88, "rev-vdW-DF2": 0.74, "RPBE": 1.13, "ωB97M-V": 0.97}, {"member": "SiHCl(CH₃)₂", "note": "F* + SiHCl(CH₃)₂ → Cl* + SiHF(CH₃)₂. Si goes to a terminal F that isn't bonded to that Ga atom. Once the gas had left, the ligand moved to another atom. In r²SCAN+rVV10 it is the leaving molecule's desorption (with any later settling of the surface), after the exchange, from the most strongly bound state that a separate search found, into which no path was calculated. Along the path alone it's 0.80 eV.", "r²SCAN+rVV10": 1.45, "HSE06-D3(BJ)": 1.3, "rev-vdW-DF2": 1.18, "RPBE": 0.53, "ωB97M-V": 1.41}, {"member": "TiCl₄", "note": "F* + TiCl₄ → Cl* + TiFCl₃. Ti goes to a terminal F that isn't bonded to that Ga atom. Once the gas had left, the ligand moved to another atom. In r²SCAN+rVV10 it is the leaving molecule's desorption (with any later settling of the surface), after the exchange, from the most strongly bound state that a separate search found, into which no path was calculated. Along the path alone it's 1.25 eV. No saddle was found on its path.", "r²SCAN+rVV10": 1.72, "HSE06-D3(BJ)": 1.45, "rev-vdW-DF2": 1.23, "RPBE": 0.41, "ωB97M-V": 1.61}]}, {"quantity": "the saddle's energy from the gas, in eV", "methods_and_checks": ["A model of a step in thermal atomic layer etching. Materials and reagents are varied systematically, so this pair needn't be a known or workable etch. A star marks what is bound to the surface. Each gas is the one written molecule, though some would condense or form dimers, as those of Al and Ga do strongly. Plane-wave PAW DFT on slabs in the DFT code, with no zero-point terms. A learned potential proposed the structures, r²SCAN+rVV10 converged them, and any other method is a single point on those. This sort missed our check against the temperatures at which chlorosilanes begin to exchange Cl for F on fluoride powders, which tests only an order. Over 14 cases, the path's highest point over the free reagent in r²SCAN+rVV10 put 16 of 22 like pairs (73%) in the measured order, where the mark was 75% and chance gives 50%. No other reagent or sort of surface was tested. Si(CH₃)₄, which doesn't react, lay above SiCl₄ on 5 of the 5 fluorides that have both values, where the mark was 5 of 6. No single step's measured barrier was found. RPBE has no dispersion term, so can put a state that dispersion binds, as it does a large adsorbed molecule, far too high. The methods' agreement is therefore also counted without it. A search with twice the effort and another seed led DFT to a highest saddle or a product over 0.1 eV lower in 8 of 28 repeated cases (by up to 1.19 eV), and to another sort of outcome in 3. On bare oxides alone, it found a lower one in 4 of 7. "], "members": [{"member": "AlCl(CH₃)₂", "note": "F* + AlCl(CH₃)₂ → Cl* + AlF(CH₃)₂. Al goes to a terminal F that isn't bonded to that Ga atom. Once the gas had left, the ligand moved to another atom. The path rises with no saddle."}, {"member": "AlCl₂(CH₃)", "note": "F* + AlCl₂(CH₃) → Cl* + AlFCl(CH₃). Al goes to a terminal F that isn't bonded to that Ga atom. The Al–F bond is already made at the path's start, and its forming may have a barrier. In r²SCAN+rVV10 this path's own products lie 0.9 eV above the saddle. In r²SCAN+rVV10 another proposed path, which the kept run didn't follow, has a saddle 0.2 eV lower. Once the gas had left, the ligand moved to another atom. Its own record lists a doubt. Its saddle is very loose, or another motion's. ", "r²SCAN+rVV10": -1.37, "HSE06-D3(BJ)": -1.23, "rev-vdW-DF2": -1.11, "RPBE": -0.11, "ωB97M-V": -1.36}, {"member": "AlCl₃", "note": "F* + AlCl₃ → Cl* + AlFCl₂. Al goes to a terminal F that isn't bonded to that Ga atom. Once the gas had left, the ligand moved to another atom. The path rises with no saddle."}, {"member": "BCl₃", "note": "F* + BCl₃ → Cl* + BFCl₂. B goes to a terminal F that isn't bonded to that Ga atom. The B–F bond forms before the path's start. Any barrier on the way into that adduct is unknown. In r²SCAN+rVV10 this path's own products lie 0.2 eV above the saddle. Once the gas had left, the ligand moved to another atom. Its own record lists a doubt. Its saddle is very loose, or another motion's.", "r²SCAN+rVV10": -0.99, "HSE06-D3(BJ)": -0.84, "rev-vdW-DF2": -0.72, "RPBE": 0.18, "ωB97M-V": -1.0}, {"member": "CCl₄", "note": "F* + CCl₄ → Cl* + CFCl₃. C goes to a terminal F that isn't bonded to that Ga atom. On its way CCl₃ is held as a cation, with a Bader charge of +0.9. Once the gas had left, the ligand moved to another atom. Its path's highest saddle is another motion's."}, {"member": "GeCl₄", "note": "F* + GeCl₄ → Cl* + GeFCl₃. Ge goes to a terminal F that isn't bonded to that Ga atom. In r²SCAN+rVV10 this path's own products lie 0.5 eV above the saddle. Once the gas had left, the ligand moved to another atom.", "r²SCAN+rVV10": -0.64, "HSE06-D3(BJ)": -0.38, "rev-vdW-DF2": -0.31, "RPBE": 1.11, "ωB97M-V": -0.54}, {"member": "HCl", "note": "F* + HCl → Cl* + HF. H goes to a terminal F that isn't bonded to that Ga atom. Once the gas had left, the ligand moved to another atom. The path rises with no saddle."}, {"member": "NbCl₅", "note": "F* + NbCl₅ → Cl* + NbFCl₄. Nb goes to a terminal F that isn't bonded to that Ga atom. DFT also followed a path whose top lies 1.05 eV lower. Once the gas had left, the ligand moved to another atom. The path rises with no saddle."}, {"member": "SOCl₂", "note": "F* + SOCl₂ → Cl* + SOFCl. S goes to a terminal F that isn't bonded to that Ga atom. In r²SCAN+rVV10 this path's own products lie 0.3 eV above the saddle. Once the gas had left, the ligand moved to another atom. Its own record lists a doubt.", "r²SCAN+rVV10": -0.52, "HSE06-D3(BJ)": -0.23, "rev-vdW-DF2": -0.31, "RPBE": 0.75, "ωB97M-V": -0.49}, {"member": "SiCl(CH₃)₃", "note": "F* + SiCl(CH₃)₃ → Cl* + SiF(CH₃)₃. Si goes to a terminal F that isn't bonded to that Ga atom. Once the gas had left, the ligand moved to another atom. Its own record lists a doubt.", "r²SCAN+rVV10": -0.66, "HSE06-D3(BJ)": -0.52, "rev-vdW-DF2": -0.47, "RPBE": 0.66, "ωB97M-V": -0.66}, {"member": "SiCl₂(CH₃)₂", "note": "F* + SiCl₂(CH₃)₂ → Cl* + SiFCl(CH₃)₂. Si goes to a terminal F that isn't bonded to that Ga atom. Once the gas had left, the ligand moved to another atom.", "r²SCAN+rVV10": -0.66, "HSE06-D3(BJ)": -0.48, "rev-vdW-DF2": -0.42, "RPBE": 0.77, "ωB97M-V": -0.62}, {"member": "SiCl₃(CH₃)", "note": "F* + SiCl₃(CH₃) → Cl* + SiFCl₂(CH₃). Si goes to a terminal F that isn't bonded to that Ga atom. Once the gas had left, the ligand moved to another atom.", "r²SCAN+rVV10": -0.5, "HSE06-D3(BJ)": -0.34, "rev-vdW-DF2": -0.26, "RPBE": 0.89, "ωB97M-V": -0.45}, {"member": "SiCl₄", "note": "F* + SiCl₄ → Cl* + SiFCl₃. Si goes to a terminal F that isn't bonded to that Ga atom.", "r²SCAN+rVV10": -0.39, "HSE06-D3(BJ)": -0.27, "rev-vdW-DF2": -0.15, "RPBE": 1.13, "ωB97M-V": -0.35}, {"member": "SiHCl(CH₃)₂", "note": "F* + SiHCl(CH₃)₂ → Cl* + SiHF(CH₃)₂. Si goes to a terminal F that isn't bonded to that Ga atom. Once the gas had left, the ligand moved to another atom.", "r²SCAN+rVV10": -0.68, "HSE06-D3(BJ)": -0.55, "rev-vdW-DF2": -0.49, "RPBE": 0.5, "ωB97M-V": -0.66}, {"member": "TiCl₄", "note": "F* + TiCl₄ → Cl* + TiFCl₃. Ti goes to a terminal F that isn't bonded to that Ga atom. Once the gas had left, the ligand moved to another atom. The path rises with no saddle."}], "agreement": {"margin": 0.03, "all methods but RPBE": {"on_each_member's_sign": {"agree": 9, "disagree": 0}, "on_each_pair's_order": {"agree": 28, "disagree": 2, "too_close_to_tell": 6}}, "all methods": {"on_each_member's_sign": {"agree": 1, "disagree": 8}, "on_each_pair's_order": {"agree": 25, "disagree": 4, "too_close_to_tell": 7}}, "HSE06-D3(BJ) against r²SCAN+rVV10": {"on_each_member's_sign": {"agree": 9, "disagree": 0}, "on_each_pair's_order": {"agree": 29, "disagree": 1, "too_close_to_tell": 6}, "mean_difference": 0.174, "mean_absolute_difference_as_percent_of_the_mean_size": 24.5, "mean_absolute_difference_in_changes_between_members_as_percent_of_their_mean_size": 20.4}, "rev-vdW-DF2 against r²SCAN+rVV10": {"on_each_member's_sign": {"agree": 9, "disagree": 0}, "on_each_pair's_order": {"agree": 29, "disagree": 0, "too_close_to_tell": 7}, "mean_difference": 0.241, "mean_absolute_difference_as_percent_of_the_mean_size": 33.9, "mean_absolute_difference_in_changes_between_members_as_percent_of_their_mean_size": 15.7}, "ωB97M-V against r²SCAN+rVV10": {"on_each_member's_sign": {"agree": 9, "disagree": 0}, "on_each_pair's_order": {"agree": 30, "disagree": 0, "too_close_to_tell": 6}, "mean_difference": 0.0311, "mean_absolute_difference_as_percent_of_the_mean_size": 4.7, "mean_absolute_difference_in_changes_between_members_as_percent_of_their_mean_size": 11.7}, "RPBE against r²SCAN+rVV10": {"on_each_member's_sign": {"agree": 1, "disagree": 8}, "on_each_pair's_order": {"agree": 26, "disagree": 2, "too_close_to_tell": 8}, "mean_difference": 1.37, "mean_absolute_difference_as_percent_of_the_mean_size": 191.7, "mean_absolute_difference_in_changes_between_members_as_percent_of_their_mean_size": 66.3}}}, {"quantity": "the adsorption energy, in eV", "methods_and_checks": ["A model of a step in thermal atomic layer etching. Materials and reagents are varied systematically, so this pair needn't be a known or workable etch. A star marks what is bound to the surface. Each gas is the one written molecule, though some would condense or form dimers, as those of Al and Ga do strongly. Plane-wave PAW DFT on slabs in the DFT code, with no zero-point terms. A learned potential proposed the structures, r²SCAN+rVV10 converged them, and any other method is a single point on those. This sort missed our check against the temperatures at which chlorosilanes begin to exchange Cl for F on fluoride powders, which tests only an order. Over 14 cases, the path's highest point over the free reagent in r²SCAN+rVV10 put 16 of 22 like pairs (73%) in the measured order, where the mark was 75% and chance gives 50%. No other reagent or sort of surface was tested. Si(CH₃)₄, which doesn't react, lay above SiCl₄ on 5 of the 5 fluorides that have both values, where the mark was 5 of 6. No single step's measured barrier was found. RPBE has no dispersion term, so can put a state that dispersion binds, as it does a large adsorbed molecule, far too high. The methods' agreement is therefore also counted without it. A search with twice the effort and another seed led DFT to a highest saddle or a product over 0.1 eV lower in 8 of 28 repeated cases (by up to 1.19 eV), and to another sort of outcome in 3. On bare oxides alone, it found a lower one in 4 of 7. "], "members": [{"member": "AlCl(CH₃)₂", "note": "F* + AlCl(CH₃)₂ → Cl* + AlF(CH₃)₂. The gas is bound as an adduct, by its Al to the surface's F. Once the gas had left, the ligand moved to another atom.", "r²SCAN+rVV10": -2.33, "HSE06-D3(BJ)": -2.2, "rev-vdW-DF2": -2.0, "RPBE": -1.06, "ωB97M-V": -2.27}, {"member": "AlCl₂(CH₃)", "note": "F* + AlCl₂(CH₃) → Cl* + AlFCl(CH₃). The gas is bound as an adduct, by its Al to the surface's F. Once the gas had left, the ligand moved to another atom. Its own record lists a doubt.", "r²SCAN+rVV10": -2.51, "HSE06-D3(BJ)": -2.28, "rev-vdW-DF2": -2.04, "RPBE": -0.78, "ωB97M-V": -2.38}, {"member": "AlCl₃", "note": "F* + AlCl₃ → Cl* + AlFCl₂. The gas is bound as an adduct, by its Al to the surface's F. Once the gas had left, the ligand moved to another atom.", "r²SCAN+rVV10": -2.57, "HSE06-D3(BJ)": -2.33, "rev-vdW-DF2": -2.04, "RPBE": -0.62, "ωB97M-V": -2.49}, {"member": "BCl₃", "note": "F* + BCl₃ → Cl* + BFCl₂. The gas is bound as an adduct, by its B to the surface's F. Once the gas had left, the ligand moved to another atom. Its own record lists a doubt.", "r²SCAN+rVV10": -1.16, "HSE06-D3(BJ)": -1.03, "rev-vdW-DF2": -0.85, "RPBE": 0.14, "ωB97M-V": -1.13}, {"member": "CCl₄", "note": "F* + CCl₄ → Cl* + CFCl₃. Once the gas had left, the ligand moved to another atom. Its own record lists a doubt.", "r²SCAN+rVV10": -0.79, "HSE06-D3(BJ)": -0.58, "rev-vdW-DF2": -0.57, "RPBE": 0.41}, {"member": "GeCl₄", "note": "F* + GeCl₄ → Cl* + GeFCl₃. Once the gas had left, the ligand moved to another atom.", "r²SCAN+rVV10": -0.81, "HSE06-D3(BJ)": -0.68, "rev-vdW-DF2": -0.59, "RPBE": 0.42, "ωB97M-V": -0.75}, {"member": "NbCl₅", "note": "F* + NbCl₅ → Cl* + NbFCl₄. The gas is bound as an adduct, by its Nb to the surface's F. Once the gas had left, the ligand moved to another atom. Its own record lists a doubt.", "r²SCAN+rVV10": -1.81, "HSE06-D3(BJ)": -1.68, "rev-vdW-DF2": -1.43, "RPBE": -0.2, "ωB97M-V": -1.8}, {"member": "SOCl₂", "note": "F* + SOCl₂ → Cl* + SOFCl. Once the gas had left, the ligand moved to another atom. Its own record lists a doubt.", "r²SCAN+rVV10": -1.42, "HSE06-D3(BJ)": -1.31, "rev-vdW-DF2": -1.1, "RPBE": -0.14, "ωB97M-V": -1.49}, {"member": "SiCl(CH₃)₃", "note": "F* + SiCl(CH₃)₃ → Cl* + SiF(CH₃)₃. Once the gas had left, the ligand moved to another atom. Its own record lists a doubt.", "r²SCAN+rVV10": -1.27, "HSE06-D3(BJ)": -1.13, "rev-vdW-DF2": -1.05, "RPBE": 0.0, "ωB97M-V": -1.22}, {"member": "SiCl₂(CH₃)₂", "note": "F* + SiCl₂(CH₃)₂ → Cl* + SiFCl(CH₃)₂. Once the gas had left, the ligand moved to another atom.", "r²SCAN+rVV10": -1.12, "HSE06-D3(BJ)": -0.99, "rev-vdW-DF2": -0.9, "RPBE": 0.13, "ωB97M-V": -1.06}, {"member": "SiCl₃(CH₃)", "note": "F* + SiCl₃(CH₃) → Cl* + SiFCl₂(CH₃). Once the gas had left, the ligand moved to another atom.", "r²SCAN+rVV10": -0.91, "HSE06-D3(BJ)": -0.8, "rev-vdW-DF2": -0.7, "RPBE": 0.3, "ωB97M-V": -0.85}, {"member": "SiCl₄", "note": "F* + SiCl₄ → Cl* + SiFCl₃.", "r²SCAN+rVV10": -0.74, "HSE06-D3(BJ)": -0.64, "rev-vdW-DF2": -0.54, "RPBE": 0.44, "ωB97M-V": -0.69}, {"member": "SiHCl(CH₃)₂", "note": "F* + SiHCl(CH₃)₂ → Cl* + SiHF(CH₃)₂. Once the gas had left, the ligand moved to another atom.", "r²SCAN+rVV10": -1.17, "HSE06-D3(BJ)": -1.05, "rev-vdW-DF2": -0.97, "RPBE": -0.04, "ωB97M-V": -1.14}, {"member": "TiCl₄", "note": "F* + TiCl₄ → Cl* + TiFCl₃. The gas is bound as an adduct, by its Ti to the surface's F. Once the gas had left, the ligand moved to another atom.", "r²SCAN+rVV10": -1.68, "HSE06-D3(BJ)": -1.44, "rev-vdW-DF2": -1.23, "RPBE": 0.22, "ωB97M-V": -1.57}], "agreement": {"margin": 0.03, "all methods but RPBE": {"on_each_member's_sign": {"agree": 14, "disagree": 0}, "on_each_pair's_order": {"agree": 86, "disagree": 2, "too_close_to_tell": 3}}, "all methods": {"on_each_member's_sign": {"agree": 6, "disagree": 7, "too_close_to_tell": 1}, "on_each_pair's_order": {"agree": 77, "disagree": 11, "too_close_to_tell": 3}}, "HSE06-D3(BJ) against r²SCAN+rVV10": {"on_each_member's_sign": {"agree": 14, "disagree": 0}, "on_each_pair's_order": {"agree": 88, "disagree": 1, "too_close_to_tell": 2}, "mean_difference": 0.154, "mean_absolute_difference_as_percent_of_the_mean_size": 10.6, "mean_absolute_difference_in_changes_between_members_as_percent_of_their_mean_size": 7.5}, "rev-vdW-DF2 against r²SCAN+rVV10": {"on_each_member's_sign": {"agree": 14, "disagree": 0}, "on_each_pair's_order": {"agree": 86, "disagree": 1, "too_close_to_tell": 4}, "mean_difference": 0.306, "mean_absolute_difference_as_percent_of_the_mean_size": 21.1, "mean_absolute_difference_in_changes_between_members_as_percent_of_their_mean_size": 17.3}, "ωB97M-V against r²SCAN+rVV10": {"on_each_member's_sign": {"agree": 13, "disagree": 0}, "on_each_pair's_order": {"agree": 77, "disagree": 0, "too_close_to_tell": 1}, "mean_difference": 0.0508, "mean_absolute_difference_as_percent_of_the_mean_size": 4.1, "mean_absolute_difference_in_changes_between_members_as_percent_of_their_mean_size": 7.1}, "RPBE against r²SCAN+rVV10": {"on_each_member's_sign": {"agree": 6, "disagree": 7, "too_close_to_tell": 1}, "on_each_pair's_order": {"agree": 77, "disagree": 9, "too_close_to_tell": 5}, "mean_difference": 1.39, "mean_absolute_difference_as_percent_of_the_mean_size": 96.2, "mean_absolute_difference_in_changes_between_members_as_percent_of_their_mean_size": 40.1}}}, {"quantity": "the reaction energy, in eV", "methods_and_checks": ["A model of a step in thermal atomic layer etching. Materials and reagents are varied systematically, so this pair needn't be a known or workable etch. A star marks what is bound to the surface. Each gas is the one written molecule, though some would condense or form dimers, as those of Al and Ga do strongly. Plane-wave PAW DFT on slabs in the DFT code, with no zero-point terms. A learned potential proposed the structures, r²SCAN+rVV10 converged them, and any other method is a single point on those. This sort missed our check against the temperatures at which chlorosilanes begin to exchange Cl for F on fluoride powders, which tests only an order. Over 14 cases, the path's highest point over the free reagent in r²SCAN+rVV10 put 16 of 22 like pairs (73%) in the measured order, where the mark was 75% and chance gives 50%. No other reagent or sort of surface was tested. Si(CH₃)₄, which doesn't react, lay above SiCl₄ on 5 of the 5 fluorides that have both values, where the mark was 5 of 6. No single step's measured barrier was found. RPBE has no dispersion term, so can put a state that dispersion binds, as it does a large adsorbed molecule, far too high. The methods' agreement is therefore also counted without it. A search with twice the effort and another seed led DFT to a highest saddle or a product over 0.1 eV lower in 8 of 28 repeated cases (by up to 1.19 eV), and to another sort of outcome in 3. On bare oxides alone, it found a lower one in 4 of 7. "], "members": [{"member": "AlCl(CH₃)₂", "note": "F* + AlCl(CH₃)₂ → Cl* + AlF(CH₃)₂. Once the gas had left, the ligand moved to another atom. A first search with the ligand held on the reacting atom put it 0.2 eV higher in r²SCAN+rVV10.", "r²SCAN+rVV10": -0.43, "HSE06-D3(BJ)": -0.46, "rev-vdW-DF2": -0.48, "RPBE": -0.33, "ωB97M-V": -0.48}, {"member": "AlCl₂(CH₃)", "note": "F* + AlCl₂(CH₃) → Cl* + AlFCl(CH₃). Once the gas had left, the ligand moved to another atom. A first search with the ligand held on the reacting atom put it 0.2 eV higher in r²SCAN+rVV10. Its own record lists a doubt.", "r²SCAN+rVV10": -0.45, "HSE06-D3(BJ)": -0.48, "rev-vdW-DF2": -0.5, "RPBE": -0.35, "ωB97M-V": -0.5}, {"member": "AlCl₃", "note": "F* + AlCl₃ → Cl* + AlFCl₂. Once the gas had left, the ligand moved to another atom. A first search with the ligand held on the reacting atom put it 0.2 eV higher in r²SCAN+rVV10.", "r²SCAN+rVV10": -0.44, "HSE06-D3(BJ)": -0.47, "rev-vdW-DF2": -0.48, "RPBE": -0.34, "ωB97M-V": -0.49}, {"member": "BCl₃", "note": "F* + BCl₃ → Cl* + BFCl₂. Once the gas had left, the ligand moved to another atom. A first search with the ligand held on the reacting atom put it 0.2 eV higher in r²SCAN+rVV10. Its own record lists a doubt.", "r²SCAN+rVV10": -0.82, "HSE06-D3(BJ)": -0.85, "rev-vdW-DF2": -0.79, "RPBE": -0.66, "ωB97M-V": -0.87}, {"member": "CCl₄", "note": "F* + CCl₄ → Cl* + CFCl₃. Once the gas had left, the ligand moved to another atom. A first search with the ligand held on the reacting atom put it 0.2 eV higher in r²SCAN+rVV10. Its own record lists a doubt.", "r²SCAN+rVV10": -0.47, "HSE06-D3(BJ)": -0.5, "rev-vdW-DF2": -0.4, "RPBE": -0.34}, {"member": "GeCl₄", "note": "F* + GeCl₄ → Cl* + GeFCl₃. Once the gas had left, the ligand moved to another atom. A first search with the ligand held on the reacting atom put it 0.2 eV higher in r²SCAN+rVV10.", "r²SCAN+rVV10": -0.14, "HSE06-D3(BJ)": -0.14, "rev-vdW-DF2": -0.12, "RPBE": -0.03, "ωB97M-V": -0.16}, {"member": "HCl", "note": "F* + HCl → Cl* + HF. Once the gas had left, the ligand moved to another atom. A first search with the ligand held on the reacting atom put it 0.2 eV higher in r²SCAN+rVV10. Its own record lists a doubt.", "r²SCAN+rVV10": -0.21, "HSE06-D3(BJ)": -0.31, "rev-vdW-DF2": -0.24, "RPBE": -0.12, "ωB97M-V": -0.26}, {"member": "NbCl₅", "note": "F* + NbCl₅ → Cl* + NbFCl₄. Once the gas had left, the ligand moved to another atom. A first search with the ligand held on the reacting atom put it 0.2 eV higher in r²SCAN+rVV10. Its own record lists a doubt.", "r²SCAN+rVV10": -0.46, "HSE06-D3(BJ)": -0.45, "rev-vdW-DF2": -0.46, "RPBE": -0.38, "ωB97M-V": -0.54}, {"member": "SOCl₂", "note": "F* + SOCl₂ → Cl* + SOFCl. Once the gas had left, the ligand moved to another atom. A first search with the ligand held on the reacting atom put it 0.2 eV higher in r²SCAN+rVV10. Its own record lists a doubt.", "r²SCAN+rVV10": -0.26, "HSE06-D3(BJ)": -0.33, "rev-vdW-DF2": -0.22, "RPBE": -0.11, "ωB97M-V": -0.42}, {"member": "SiCl(CH₃)₃", "note": "F* + SiCl(CH₃)₃ → Cl* + SiF(CH₃)₃. Once the gas had left, the ligand moved to another atom. A first search with the ligand held on the reacting atom put it 0.2 eV higher in r²SCAN+rVV10. Its own record lists a doubt.", "r²SCAN+rVV10": -0.61, "HSE06-D3(BJ)": -0.61, "rev-vdW-DF2": -0.6, "RPBE": -0.47, "ωB97M-V": -0.64}, {"member": "SiCl₂(CH₃)₂", "note": "F* + SiCl₂(CH₃)₂ → Cl* + SiFCl(CH₃)₂. Once the gas had left, the ligand moved to another atom. A first search with the ligand held on the reacting atom put it 0.2 eV higher in r²SCAN+rVV10.", "r²SCAN+rVV10": -0.68, "HSE06-D3(BJ)": -0.69, "rev-vdW-DF2": -0.66, "RPBE": -0.53, "ωB97M-V": -0.72}, {"member": "SiCl₃(CH₃)", "note": "F* + SiCl₃(CH₃) → Cl* + SiFCl₂(CH₃). Once the gas had left, the ligand moved to another atom. A first search with the ligand held on the reacting atom put it 0.2 eV higher in r²SCAN+rVV10.", "r²SCAN+rVV10": -0.73, "HSE06-D3(BJ)": -0.73, "rev-vdW-DF2": -0.7, "RPBE": -0.57, "ωB97M-V": -0.76}, {"member": "SiCl₄", "note": "No reliable value was found."}, {"member": "SiHCl(CH₃)₂", "note": "F* + SiHCl(CH₃)₂ → Cl* + SiHF(CH₃)₂. Once the gas had left, the ligand moved to another atom. A first search with the ligand held on the reacting atom put it 0.2 eV higher in r²SCAN+rVV10.", "r²SCAN+rVV10": -0.6, "HSE06-D3(BJ)": -0.61, "rev-vdW-DF2": -0.6, "RPBE": -0.46, "ωB97M-V": -0.64}, {"member": "TiCl₄", "note": "F* + TiCl₄ → Cl* + TiFCl₃. Once the gas had left, the ligand moved to another atom. A first search with the ligand held on the reacting atom put it 0.2 eV higher in r²SCAN+rVV10.", "r²SCAN+rVV10": -0.42, "HSE06-D3(BJ)": -0.46, "rev-vdW-DF2": -0.44, "RPBE": -0.37, "ωB97M-V": -0.5}], "agreement": {"margin": 0.03, "all methods but RPBE": {"on_each_member's_sign": {"agree": 14, "disagree": 0}, "on_each_pair's_order": {"agree": 74, "disagree": 4, "too_close_to_tell": 13}}, "all methods": {"on_each_member's_sign": {"agree": 13, "disagree": 0, "too_close_to_tell": 1}, "on_each_pair's_order": {"agree": 74, "disagree": 5, "too_close_to_tell": 12}}, "HSE06-D3(BJ) against r²SCAN+rVV10": {"on_each_member's_sign": {"agree": 14, "disagree": 0}, "on_each_pair's_order": {"agree": 76, "disagree": 0, "too_close_to_tell": 15}, "mean_difference": -0.0264, "mean_absolute_difference_as_percent_of_the_mean_size": 5.8, "mean_absolute_difference_in_changes_between_members_as_percent_of_their_mean_size": 14.2}, "rev-vdW-DF2 against r²SCAN+rVV10": {"on_each_member's_sign": {"agree": 14, "disagree": 0}, "on_each_pair's_order": {"agree": 74, "disagree": 2, "too_close_to_tell": 15}, "mean_difference": 0.00214, "mean_absolute_difference_as_percent_of_the_mean_size": 6.1, "mean_absolute_difference_in_changes_between_members_as_percent_of_their_mean_size": 18.8}, "ωB97M-V against r²SCAN+rVV10": {"on_each_member's_sign": {"agree": 13, "disagree": 0}, "on_each_pair's_order": {"agree": 68, "disagree": 0, "too_close_to_tell": 10}, "mean_difference": -0.0562, "mean_absolute_difference_as_percent_of_the_mean_size": 11.7, "mean_absolute_difference_in_changes_between_members_as_percent_of_their_mean_size": 14.4}, "RPBE against r²SCAN+rVV10": {"on_each_member's_sign": {"agree": 13, "disagree": 0, "too_close_to_tell": 1}, "on_each_pair's_order": {"agree": 74, "disagree": 0, "too_close_to_tell": 17}, "mean_difference": 0.119, "mean_absolute_difference_as_percent_of_the_mean_size": 24.7, "mean_absolute_difference_in_changes_between_members_as_percent_of_their_mean_size": 17.2}}}]}